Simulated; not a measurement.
{"formula": "CsSrSmCl6", "space_group": "P-31c", "property": "effective masses", "method": {"name": "r²SCAN+rVV10 without spin–orbit coupling or phonons, as the bare bands' conductivity masses, averaged over each edge's carriers at 300 K", "program": "Our DFT code and BoltzTraP2 26.3.1"}, "notes": ["A carrier's mass is the harmonic mean over directions.", "The distance to the next band is the least at one k-point, among the states within 0.1 eV of the edge.", "Real 4f levels, which are left out, can lie within the gap, and then take the place of a band edge.", "Coordinates of k are in the reciprocal axes of the conventional cell.", "The remaining notes are on the crystal's structure and ground state.", "Sm is calculated as trivalent, with its 4f electrons held in the core, so their moment and levels are left out. Its PAW file is pslibrary's, regenerated with an added f projector that was set by agreement with VASP.", "Sm's empty 4f level may really lie below the conduction band, and narrow the gap.", "The gap in r²SCAN+rVV10 is usually too narrow, unless a real 4f level lies inside it."], "caution": "Some of these results are doubtful; see the notes after them.", "values": {"electron_mass_mₑ": 9.3, "electron_masses_by_direction_mₑ": {"in the ab plane": 7.0, "along c": 26}, "electron_density_of_states_mass_mₑ": 16, "effective_density_of_conduction_states_at_300_K_per_cm3": 1.6e+21, "conduction_bottom_at": "near k = (0.29, 0.29, 0.26)", "distance_to_the_next_conduction_band_eV": 0.0, "hole_mass_mₑ": 11, "hole_masses_by_direction_mₑ": {"in the ab plane": 16, "along c": 6.6}, "hole_density_of_states_mass_mₑ": 15, "effective_density_of_valence_states_at_300_K_per_cm3": 1.4e+21, "valence_top_at": "Γ", "distance_to_the_next_valence_band_eV": 0.0}, "structure": {"cell": {"a": 7.432, "c": 13.896}, "sites": [["Cs", "2b", 0, 0, 0], ["Sr", "2c", "1/3", "2/3", 0.25], ["Sm", "2d", "2/3", "1/3", 0.25], ["Cl", "12i", 0.0178, 0.393, 0.6373]], "relaxed_in": "r²SCAN+rVV10", "starting_structure": "a calculated one from the Alexandria database"}, "ground_state": {"method": "r²SCAN+rVV10", "program": "our DFT code", "energy_above_hull_meV_per_atom": 73, "magnetic_order_without_4f_moments": "none"}, "notes_on_the_results": {"notes": ["The conduction band comes within 0.02 eV of its bottom at a point near k = (0.67, −0.33, 0.22) too.", "The valence band comes within 0.02 eV of its top at a point near k = (0.67, −0.33, 0.22) too."], "on_the_method": {"known_error": "We have no test on bands as narrow as its electrons' and holes', whose masses depend strongly on the functional, and whose real carriers often hop as small polarons."}}, "run_times": {"this_property": ["Our DFT code, r²SCAN+rVV10 single point with band energies, 5 runs (18 atoms, 18 k-points): from 9 s (bands at 17 k-points) to 74 s (bands at 320 k-points) on 16 vCPUs, summing to 3.0 min.", "Our DFT code, r²SCAN+rVV10 single point with band energies (18 atoms, 18 k-points, bands at 2 k-points): 25 s on 4 vCPUs (Intel Xeon).", "BoltzTraP2, band interpolation and Boltzmann transport (18 atoms, 25 bands, 159 irreducible k-points): 9 s on 4 vCPUs (Intel Xeon).", "Together these used 51 vCPU-minutes."]}}